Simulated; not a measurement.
{"formula": "Ba6Te2Se3S", "space_group": "C2/m", "property": "phonon spectrum", "method": {"name": "harmonic phonons by finite displacements in r²SCAN+rVV10", "program": "The DFT code for the forces and phonopy 4.13 for the interpolation, with our own scripts for the force constants and sums", "known_error": "In our tests of r²SCAN on insulators without moments, the highest optical frequency at Γ, without any longitudinal shift, was typically 1.3% from the measured one (91 crystals) and the entropy at 298 K 1.2% (62), with nine in ten within about 6 and 4%, but one soft polar mode was 30% too low."}, "notes": ["The force constants are from frozen waves at 6 distinct wavevectors, on a superlattice that is at least 9 Å across.", "The LO–TO splitting is from Born charges and ε∞ found by perturbation theory with r²SCAN.", "The optical frequencies at Γ are without the shift of the longitudinal modes.", "On a superlattice under 10 Å across the displacements may be off by 5% or more, since it has few of the long waves on which they rest.", "The sums over the modes are given whether or not the crystal survives to each temperature, and leave out anharmonicity and thermal expansion.", "An instability between the calculated wavevectors could be missed, as could a weak one to a uniform strain.", "The Debye temperature is that of a Debye spectrum with the same mean frequency, and can lie far from the usual one, which rests on the sound waves.", "The dispersion's lines are in the reciprocal axes of the conventional cell, and run from Γ up to the wave that doubles the primitive cell. A point with * is interpolated, which is least sure for the lowest branches, and can make a real mode imaginary. At ζ = 0 the longitudinal modes have their shift for that direction. On a superlattice under 10 Å across, a low mode with * can be off by half or more, as one was in our test of HfVGe.", "Wavevectors q are in the reciprocal axes of the conventional cell.", "The values leave out spin–orbit coupling.", "The remaining notes are on the crystal's structure and ground state.", "The gap in r²SCAN+rVV10 is typically 20 to 30% too narrow, by our tests.", "With spin–orbit coupling a gap in r²SCAN+rVV10 is usually too narrow, so it needn't be nearer the real one than the gap without."], "values": {"has_imaginary_modes": false, "highest_frequency_cm-1": 193, "optical_frequencies_at_gamma_cm-1": [41, 41, 46, 47, 58, 58, 61, 70, 80, 81, 86, 91, 95, 96, 98, 99, 100, 100, 111, 111, 112, 112, 113, 117, 120, 121, 121, 127, 132, 134, 134, 164, 168], "highest_longitudinal_frequency_at_gamma_cm-1": 193, "frequencies_at_zone_boundary_cm-1": {"q = (1, 0, 0)": [26, 26, 26, 27, 50, 50, 57, 58, 60, 63, 67, 75, 80, 81, 81, 86, 92, 98, 99, 100, 103, 108, 111, 116, 117, 120, 121, 121, 122, 124, 132, 135, 140, 141, 168, 191], "q = (0, 0, 1/2)": [32, 34, 43, 45, 54, 57, 59, 62, 62, 63, 67, 68, 71, 78, 82, 86, 88, 95, 100, 101, 104, 105, 106, 112, 115, 119, 120, 120, 123, 126, 132, 138, 139, 153, 169, 191], "q = (1, 0, 1/2)": [44, 47, 47, 47, 53, 55, 60, 61, 62, 68, 68, 70, 72, 77, 78, 83, 86, 86, 90, 96, 104, 105, 110, 113, 114, 118, 119, 120, 125, 128, 131, 132, 144, 164, 177, 184], "q = (1/2, 1/2, 0)": [49, 50, 56, 58, 59, 61, 63, 66, 70, 78, 80, 80, 81, 81, 82, 91, 95, 100, 102, 103, 103, 105, 111, 111, 115, 116, 120, 122, 124, 125, 128, 132, 136, 141, 156, 174], "q = (1/2, 1/2, 1/2)": [52, 56, 58, 59, 61, 64, 65, 69, 70, 72, 80, 80, 83, 83, 92, 92, 93, 96, 98, 100, 108, 110, 110, 113, 115, 115, 119, 122, 123, 125, 126, 128, 136, 141, 156, 171]}, "dispersion_cm-1": {"(ζ, 0, 0)": {"ζ = 0": [0, 0, 0, 41, 41, 47, 47, 58, 58, 62, 70, 80, 81, 86, 91, 95, 98, 99, 100, 100, 103, 111, 112, 112, 112, 117, 120, 120, 121, 126, 127, 132, 134, 148, 168, 193], "ζ = 1/2*": [14, 14, 34, 36, 36, 49, 49, 56, 58, 62, 74, 80, 81, 85, 86, 89, 92, 98, 99, 101, 104, 106, 112, 115, 117, 119, 120, 121, 122, 127, 130, 132, 133, 147, 168, 192], "ζ = 1": [26, 26, 26, 27, 50, 50, 57, 58, 60, 63, 67, 75, 80, 81, 81, 86, 92, 98, 99, 100, 103, 108, 111, 116, 117, 120, 121, 121, 122, 124, 132, 135, 140, 141, 168, 191]}, "(0, ζ, 0)": {"ζ = 0": [0, 0, 0, 41, 41, 46, 47, 58, 58, 61, 70, 80, 81, 91, 93, 95, 96, 99, 100, 100, 100, 111, 111, 112, 112, 113, 117, 121, 121, 127, 128, 134, 134, 164, 168, 180], "ζ = 1/2*": [52, 53, 54, 57, 57, 61, 62, 67, 67, 75, 79, 80, 81, 81, 89, 91, 94, 102, 102, 103, 103, 104, 106, 113, 113, 118, 121, 122, 124, 125, 127, 134, 134, 141, 156, 174], "ζ = 1": [26, 26, 26, 27, 50, 50, 57, 58, 60, 63, 67, 75, 80, 81, 81, 86, 92, 98, 99, 100, 103, 108, 111, 116, 117, 120, 121, 121, 122, 124, 132, 135, 140, 141, 168, 191]}, "(0, 0, ζ)": {"ζ = 0": [0, 0, 0, 41, 41, 47, 47, 58, 58, 61, 70, 80, 81, 86, 95, 96, 96, 98, 99, 100, 103, 111, 111, 112, 113, 117, 117, 120, 121, 127, 132, 134, 134, 148, 166, 191], "ζ = 1/4*": [17, 24, 32, 46, 48, 50, 52, 55, 56, 65, 71, 73, 76, 86, 86, 90, 95, 98, 101, 102, 102, 103, 110, 112, 116, 118, 120, 120, 120, 126, 132, 133, 139, 151, 167, 191], "ζ = 1/2": [32, 34, 43, 45, 54, 57, 59, 62, 62, 63, 67, 68, 71, 78, 82, 86, 88, 95, 100, 101, 104, 105, 106, 112, 115, 119, 120, 120, 123, 126, 132, 138, 139, 153, 169, 191]}}, "density_of_states": {"bin_width_cm-1": 10, "percent_of_modes": [0, 0, 1, 2, 4, 10, 9, 9, 7, 10, 11, 11, 12, 5, 2, 2, 2, 2, 1, 0]}, "mean_frequency_cm-1": 97, "mean_frequency_by_element_cm-1": {"Ba": 85, "Te": 90, "Se": 106, "S": 151}, "debye_temperature_of_the_mean_frequency_K": 185, "widest_gap_cm-1": 0, "zero_point_energy_meV_per_atom": 17.9, "vibrational_free_energy_meV_per_atom": {"50 K": 17, "100 K": 9, "200 K": -21, "298 K": -63, "600 K": -237, "1000 K": -528}, "vibrational_entropy_J_per_K_mol_atoms": {"50 K": 8.2, "100 K": 20.6, "200 K": 36.3, "298 K": 46.0, "600 K": 63.3, "1000 K": 76.0}, "isochoric_heat_capacity_J_per_K_mol_atoms": {"50 K": 13.9, "100 K": 21.0, "200 K": 23.9, "298 K": 24.4, "600 K": 24.8, "1000 K": 24.9}, "isochoric_specific_heat_at_298_K_J_per_g_K": 0.218, "mean_on_site_force_constant_N_per_m": {"Ba": 65, "Te": 68, "Se": 56, "S": 44}, "rms_displacement_along_one_axis_at_298_K_Å": {"Ba": 0.108, "Te": 0.105, "Se": 0.11, "S": 0.117}, "rms_displacement_along_one_axis_at_0_K_Å": {"Ba": 0.041, "Te": 0.041, "Se": 0.047, "S": 0.061}, "rms_displacement_by_axis_at_298_K_Å": {"Ba": {"a": 0.109, "b": 0.107, "c": 0.107}, "Te": {"a": 0.107, "b": 0.106, "c": 0.103}, "Se": {"a": 0.11, "b": 0.109, "c": 0.11}, "S": {"a": 0.116, "b": 0.116, "c": 0.118}}}, "structure": {"cell": {"a": 20.69, "b": 4.741, "c": 9.51, "beta": 103.29}, "sites": [["Ba", "4i", 0.1621, 0, 0.0928], ["Ba", "4i", 0.1635, 0, 0.5714], ["Ba", "4i", 0.4968, 0, 0.7406], ["Te", "4i", 0.3336, 0, 0.1673], ["Se", "2a", 0, 0, 0], ["Se", "4i", 0.3327, 0, 0.6639], ["S", "2c", 0, 0, 0.5]], "relaxed_in": "r²SCAN+rVV10", "starting_structure": "a calculated one from the Alexandria database"}, "ground_state": {"method": "r²SCAN+rVV10", "program": "dft", "energy_above_hull_meV_per_atom": 27, "magnetic_order": "none"}, "notes_on_the_results": {"notes": ["The zone's boundary is listed only where a wave doubles the cell. The softest mode there has 67% of its kinetic energy on Ba, 17% on Se and 13% on Te, and moves the atoms mostly along c.", "The spectrum has no gap wider than 6 cm⁻¹."]}, "run_times": {"this_property": ["r²SCAN+rVV10 single point, 106 runs: from 9 s (12 atoms, 80 k-points) to 43 s (24 atoms, 40 k-points) on 16 vCPUs (AMD EPYC), summing to 51 min.", "r²SCAN DFPT permittivity and Born charges with their ground state (12 atoms, 36 k-points, further k-points of its own for the field's response): 61 s on 16 vCPUs (AMD EPYC).", "phonopy, phonon spectrum and thermal properties from given force constants (12 atoms): 4 s on 4 vCPUs (AMD EPYC).", "phonopy, phonon density of states from given force constants (12 atoms): 2 s on 4 vCPUs (AMD EPYC).", "phonopy, phonon dispersion from given force constants (12 atoms): 2 s on 4 vCPUs (AMD EPYC).", "Together these used 14 vCPU-hours."]}}